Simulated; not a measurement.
{"formula": "Mn2GeI6", "space_group": "P-31m", "property": "relaxed structure and formation energy", "method": {"name": "r²SCAN+U+rVV10 (U = 1.7 eV on Mn)", "program": "our DFT code", "known_error": "On oxides and halides with a U in our tests, it missed measured formation enthalpies by 0.03 eV per atom and volumes by 2% on average. Its competing phases and elements may have used any of our builds. Put on one zero, their energies agreed within 0.13 meV per atom in nine of ten, but about one magnetic run in fifty ended in another state."}, "notes": ["A learned potential took the relaxation's first steps, and DFT finished it. No distortion of lower symmetry was looked for, except any that an order of spins or orbitals brings, so the crystal may be unstable against one.", "The values with spin–orbit coupling rest on a further run, with no atom moved and the spins started along c. All the others leave it out. In our tests on six compounds, our DFT code and VASP differed by 0.01 eV per atom on average in the coupling's effect on the formation energy.", "The hull is built from a list of measured and predicted phases of these elements, in the same method. Most of those were relaxed by a learned potential and then loosely by DFT, which in a few left the potential's cell as it was.", "The energies of the metals with a U, and of O₂, F₂ and Cl₂, each have a shift that is fitted to measured formation enthalpies.", "Our list of phases has no other structure of this formula, so none was compared.", "Its gap is called direct or indirect in the zone of the magnetic cell, which is twice as large as the crystal's primitive cell and folds its bands.", "In our tests on five chlorides and bromides, the gap in r²SCAN with a U was up to 1.5 eV too narrow.", "With spin–orbit coupling a gap in r²SCAN+U+rVV10 is usually too narrow, so it needn't be nearer the real one than the gap without.", "r²SCAN+U+rVV10 can choose the wrong magnetic order, or give one to a crystal that really has none."], "caution": "Some of these results are doubtful; see the notes after them.", "values": {"formation_energy_eV_per_atom": -0.667, "energy_above_hull_meV_per_atom": 0, "band_gap_eV": 2.86, "gap_is_direct": false, "least_direct_gap_eV": 3.1, "density_g_per_cm3": 5.04, "volume_Å3_per_atom": 34.53, "magnetic_order": "antiferromagnetic", "kind_of_order_is_decided_in_this_method": true, "net_moment_μB_per_formula_unit": 0.0, "formation_energy_with_spin_orbit_eV_per_atom": -0.65, "band_gap_with_spin_orbit_eV": 2.76, "dimensions_of_bonding": 2, "is_polar": false, "nearest_neighbours_Å": {"Mn–I": 2.92, "Ge–I": 2.99}, "neighbours": {"Mn": "6 I at 2.92 Å [MnI₆ octahedron]", "Ge": "6 I at 2.99 Å [GeI₆ octahedron]", "I": "2 Mn at 2.92 Å and 1 Ge at 2.99 Å"}, "lowest_mixture_of_other_formulas": [{"formula": "MnI2", "space_group": "P-3m1", "share_of_atoms": 0.667, "formation_energy_eV_per_atom": -0.848, "structure_is_from": "the Materials Project"}, {"formula": "GeI2", "space_group": "R-3m", "share_of_atoms": 0.333, "formation_energy_eV_per_atom": -0.307, "structure_is_from": "the Materials Project"}], "energy_above_that_mixture_meV_per_atom": 0}, "structure": {"cell": {"a": 7.235, "c": 6.856}, "sites": [["Mn", "2c", "1/3", "2/3", 0], ["Ge", "1a", 0, 0, 0], ["I", "6k", 0.3408, 0, 0.246]], "relaxed_in": "r²SCAN+U+rVV10 (U = 1.7 eV on Mn)", "before_relaxation": {"source": "a calculated one from the Alexandria database", "space_group": "P-31m", "cell": {"a": 7.286, "c": 7.477}, "sites": [["Mn", "2c", "1/3", "2/3", 0], ["Ge", "1a", 0, 0, 0], ["I", "6k", 0.3444, 0, 0.2235]]}}, "notes_on_the_results": {"notes": ["Through its 6 I, Mn shares edges with 3 Mn and 3 Ge. Through its 6 I, Ge shares edges with 6 Mn.", "The strongest bonds, judged by their lengths, form layers, and the shortest contact between those is I–I at 4.18 Å.", "The formation energy is relative to Mn's fitted energy, diamond Ge and solid I₂.", "Occupations of the d shells' natural orbitals, out of 1 for each spin, with U = 1.7 eV on Mn: Mn, majority 1.00 × 5 and minority 0.11 × 2, 0.02 × 3.", "Its band edges weren't searched for again with spin–orbit coupling, so its gap with that may be too wide."]}, "run_times": {"relaxation_and_ground_state": ["The learned potential PET-OMat, first guess at the structure, which DFT may not use (9 atoms): 8 s on 4 vCPUs (Intel Xeon).", "Our DFT code, r²SCAN+U+rVV10 single point, 14 runs (spin-polarised): from 7 s (9 atoms, 24 k-points, light settings) to 26 s (9 atoms, 4×4×4 k-mesh, light settings) on 4 vCPUs, summing to 3.6 min.", "Our DFT code, r²SCAN+U+rVV10 single point (18 atoms, 32 k-points, spin-polarised, light settings): 8 s on 16 vCPUs (AMD EPYC).", "Our DFT code, r²SCAN+U+rVV10 relaxation, 3 runs (spin-polarised): from 23 s (9 atoms, 48 k-points, 7 steps) to 65 s (18 atoms, 75 k-points, 2 steps) on 4 vCPUs, summing to 1.9 min.", "Our DFT code, r²SCAN+U+rVV10 relaxation (9 atoms, 150 k-points, spin-polarised, 2 steps): 13 s on 16 vCPUs (AMD EPYC).", "Our DFT code, r²SCAN+U+rVV10 single point with band energies, 2 runs (18 atoms, 75 k-points, spin-polarised): 15 s (bands at 21 k-points) and 17 s (bands at 29 k-points) on 16 vCPUs (AMD EPYC).", "Our DFT code, r²SCAN+U+rVV10 single point with band energies (18 atoms, 75 k-points, bands at 9 k-points, spin-polarised): 3 s on one H100 GPU.", "Our DFT code, r²SCAN+U+rVV10 single point with band energies (18 atoms, 12 k-points, bands at 10 k-points, spin-polarised): 36 s on 4 vCPUs (Intel Xeon 6975P-C).", "Our DFT code, r²SCAN+U+rVV10+SOC single point with band energies (18 atoms, 12 k-points, bands at 10 k-points): 3.5 min on 4 vCPUs (Intel Xeon Platinum 8259CL).", "Together these used 53 vCPU-minutes and 3 s of an H100."]}}